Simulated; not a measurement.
{"formula": "Mg7Ag2", "space_group": "P-3m1", "property": "optical response and colour of a metal", "method": {"name": "r²SCAN", "program": "dft", "known_error": "In our tests on 21 metals, its reflectance near 633 nm missed the measured one by 4 percentage points in the median, but by 19 to 28 in copper, TiN and AuAl₂, and in an earlier test by 38 in VN."}, "notes": ["The spectrum is that of independent particles, without local fields or spin–orbit coupling. The free electrons' damping isn't calculated, but taken as 0.1 eV. The transitions between bands are smeared by 0.1 eV, and their lifetimes, which would smooth peaks and dips, are left out.", "A reflectance is a flat surface's at normal incidence, and the colour is that of its mirror reflection in daylight. They and ε are means over polarisations. The film is free-standing and has that mean ε, and the sunlight is AM1.5G. The sphere is far smaller than the wavelength, and a value for a range is a mean over photon energy.", "r²SCAN puts the filled d bands of Ag too high, so any transitions from them begin too low, in a true metal by some tenths of an eV.", "The lowest plasmon is taken as the first energy at which ε₁ rises through zero with an ε₂ under 2, or under 5 if that zero is sharp. The strongest peak of energy loss can lie far higher. Over 8 eV ε₁ often grazes zero, so the plasmon can be many eV wide, and another zero could have counted. Its energy hasn't been tested against measurement."], "structure": {"cell": {"a": 4.84, "c": 8.961}, "sites": [["Mg", "1a", 0, 0, 0], ["Mg", "2c", 0, 0, 0.3308], ["Mg", "2d", "1/3", "2/3", 0.1874], ["Mg", "2d", "1/3", "2/3", 0.5541], ["Ag", "2d", "1/3", "2/3", 0.866]], "relaxed_in": "r²SCAN", "starting_structure": "a calculated one from the Alexandria database"}, "values": {"unscreened_plasma_energy_of_free_electrons_eV": 6.43, "least_unscreened_plasma_energy_over_polarisations_eV": 5.7, "polarisation_of_plasmon_and_onset": "across c", "lowest_plasmon_eV": 10.05, "interband_onset_eV": null, "reflectance_percent": {"450 nm": 86, "550 nm": 84, "633 nm": 84, "650 nm": 84}, "permittivity_at_633_nm": {"ε1": -30, "ε2": 18}, "interband_ε2": {"0.5 eV": 65, "0.75 eV": 41, "1 eV": 64, "1.25 eV": 69, "1.5 eV": 43, "2 eV": 16, "3 eV": 4.1, "5 eV": 0.82}, "plasmonic_quality_−ε1/ε2_at_633_nm": 1.7, "colour_CIELAB": {"L*": 94, "a*": 0, "b*": -1, "C*": 1}, "sunlight_absorbed_by_an_opaque_piece_percent": 17, "daylight_through_a_10_nm_film_percent": 19, "width_of_hyperbolic_range_eV": 0.0, "absorption_of_a_small_sphere_in_water_um2_per_um3": {"400 to 700 nm": 6.8, "700 to 1350 nm": 1.9}, "mean_interband_ε2_from_800_to_2500_nm": 56}, "ground_state": {"method": "r²SCAN", "program": "dft", "energy_above_hull_meV_per_atom": 41, "magnetic_order": "none"}, "notes_on_the_results": {"notes": ["The free electrons' plasma energy is 6.43 eV (6.8 across c and 5.7 along c). The plasmon is given for light polarised across c, where the crystal conducts best. With the transitions between bands, the lowest plasmon lies at 10.05 eV, where that polarisation's ε₁ rises through zero and ε₂, with the free electrons' part, is 0.56.", "Up to 8 eV, the mean ε₂ of the transitions between bands has a local peak of 73 at 1.2 eV. For light polarised across c, the ε₂ of the transitions between bands is already over 1 at 0.3 eV, the lowest energy that is looked at, so no onset is given. But it falls under 1 higher up. Counting only energies below 5 eV, it stays there longest from 4.67 eV, and that stretch lasts up to 20 eV, as far as is looked. A clear window, in which it stays under 1 just above the plasmon, is looked for only where the plasmon lies under 5 eV.", "At 633 nm, depending on the polarisation, it reflects 83% across c and 86% along c, a contrast of 3 points.", "The absorption of a small sphere of it in water has no strong, clear peak between 0.5 and 5 eV, but rises to 627 μm² per μm³ by 5 eV. The sphere's plasmon needs ε₁ near −3.5 and a small ε₂."]}, "run_times": {"this_property": ["r²SCAN single point with independent-particle optics (9 atoms, 405 k-points, 108 bands, k·p interpolation between the k-points): 68 s on 4 vCPUs (AMD EPYC)."]}}